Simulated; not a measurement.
{"title": "NH₃(g) → NH₂* + H*, at the two atoms of one dimer (bare Ge and bare Ge) on otherwise H-covered Si(001)-2×1", "sort": "dissociative adsorption", "process": "epitaxy on Si from the vapour, or its doping, pretreatment or contamination", "equation": "NH₃(g) → NH₂* + H*", "surface": "H-covered Si(001)-2×1: rows of dimers, eight to a cell. Each dangling bond bears H, except at the reacting site. The site is the two atoms of one dimer (Ge and Ge), which are bare. What it costs to uncover a site isn't counted. In the equation, * marks a group on the surface.", "molecules": ["ammonia"], "series": [{"series": "dissociative adsorption, as the reaction changes (crystal: Si; face: (001)-2×1; cover of the other sites: H; at the two atoms of one dimer (bare Ge and bare Ge))", "what_changes": "the reaction", "here": "NH₃(g) → NH₂* + H*"}, {"series": "dissociative adsorption, as the site's atoms change (reaction: NH₃(g) → NH₂* + H*; crystal: Si; face: (001)-2×1; cover of the other sites: H; site: the two atoms of one dimer)", "what_changes": "the site's atoms", "here": "at the two atoms of one dimer (bare Ge and bare Ge)"}, {"series": "dissociative adsorption, as the cover of the other sites changes (reaction: NH₃(g) → NH₂* + H*; crystal: Si; face: (001)-2×1; at the two atoms of one dimer (bare Ge and bare Ge))", "what_changes": "the cover of the other sites", "here": "H"}], "method": {"slab": "The slab has 7 atomic layers, and was built at the bulk's r²SCAN+rVV10 lattice constants. Its lowest two layers are held, as is the underside's ending of H. The top's reconstruction and cover were chosen, and weren't tested against others. For this record DFT relaxed all but the 64 held atoms of the slab's 158 (Ge₂Si₁₁₀H₄₆), in a periodic cell of 15.37 by 15.37 Å at 90° (2.36 nm²) that is 25 Å high.", "dft": "Plane-wave PAW DFT in our DFT code, with a cutoff of 510 eV (around which the plane waves fade out), the single k-point (0.25, 0.25), Gaussian smearing of 0.02 eV and a dipole correction. Each gas is one molecule in a box, at the same cutoff. Structures were converged on r²SCAN+rVV10's own forces, to 0.03 eV/Å unless a doubt says otherwise, by our optimiser, in which a learned potential only chooses the next point. Each energy is then a single point with a search for lower electronic states, magnetic ones included. The values in HSE06-D3(BJ), rev-vdW-DF2, RPBE and ωB97M-V are such single points on r²SCAN+rVV10's structures, and not those methods' own minima or saddles. RPBE has no dispersion term, so can put a state that dispersion binds, as it does a large adsorbed molecule, far too high.", "search": "Paths were searched with the potential PET-MAD (PET-MAD-S 1.6, learned from r²SCAN without spin), with D3(BJ) added. From 2 choices of reacting atoms it relaxed 104 poses with the bonds half made, tried to climb from 10 of them to saddles, and drove the bonds from 10 other starts, and found 15 paths, repeats included. One of the lowest paths was then tried in DFT. Each saddle has a negative curvature in DFT, and was followed down on both sides. A lower path, or another reaction altogether, may exist. Any barrier between the gas and the path's start wasn't searched for in DFT.", "clusters": "A value “on a cluster” is the slab's in ωB97M-V, plus the named method's less ωB97M-V's on H15Ge2NSi7, which is cut from each structure around the reacting atoms, with H on its 12 cut bonds. A gas is its own cluster. Those runs are our DFT code's, all-electron and scalar-relativistic, with the functionals in x2c-TZVPPall with added diffuse functions, and with no counterpoise correction. CCSD(T) is on restricted Hartree–Fock orbitals, with a frozen core and frozen natural orbitals, in x2c-TZVPPall, and MP2 adds the step to x2c-QZVPPall with diffuse functions, without extrapolating. Whatever the cluster leaves out, such as most of a molecule's binding by dispersion, stays the hybrid's. As a test of the cut, the change from r²SCAN+rVV10 to ωB97M-V in the barrier differs by 0.00 eV between cluster and slab, or 0% of that value.", "zero_point_terms": "They are harmonic, from the vibrations of 10 atoms at and around the reacting bonds, with all the others held. Each is for r²SCAN+rVV10's own states, and needn't suit a method whose value is between others.", "warnings": "The optimiser's points go through the program's interface for dynamics, which can warn of a trajectory's energy whenever the search jumps to an unrelated structure. A real change of electronic state at a given structure shows against its single point, and is then listed as a doubt."}, "known_errors": ["This sort of step missed our check against measurements. Against 3 measured activation energies of hydrides' and HCl's sticking on Si(001) and Ge(001), with zero-point terms added and the lowest of our mechanisms for each, r²SCAN+rVV10 was off by 0.33 eV on average (98% of their mean size), and too low in each. On the same structures the error was 0.26 eV (77%) in HSE06-D3(BJ), 0.21 eV (62%) in rev-vdW-DF2, 0.19 eV (57%) in RPBE. An apparent activation energy of sticking is only a rough measure of the saddle's energy from the gas.", "In 94 random steps of this kind, a second search with two to four times the tries found a path more than 0.1 eV lower, or one with no barrier, in 6, where barriers averaged 1.0 eV. Six slower ones hadn't ended, and neither search can find a mechanism that wasn't among its routes.", "On our structures, mostly of non-metals, VASP's single points repeated 133 of r²SCAN+rVV10's barriers to 0.008 eV on average (1% of their mean size), and 159 reaction energies to 0.012 eV (1%). A finer k-mesh moved such values by under 0.01 eV on average (under 1%), and by 0.17 eV at most.", "Energies are electronic ones, extrapolated to no smearing, with no zero-point, thermal or entropy terms and no spin–orbit coupling. They hold for this slab and coverage, and the slab's size wasn't varied for this case."], "reacting_bonds": {"site_and_mechanism": "NH₂ goes to a surface Ge atom and H to the other", "bonds_to_form": ["N159–Ge11", "H160–Ge12"], "bonds_to_break": ["N159–H160"]}, "outcome": "One saddle was found on the path.", "values": [{"quantity": "barrier", "definition": "The energy of the saddle less that of the path's start.", "eV": {"r²SCAN+rVV10": 1.19, "CCSD(T) on a cluster": 1.31, "HSE06-D3(BJ)": 1.31, "rev-vdW-DF2": 1.22, "RPBE": 1.28, "ωB97M-V": 1.41}, "agreement": "The slab's 4 methods with dispersion span 0.22 eV, or 18% of r²SCAN+rVV10's value.", "zero_point_term_to_add_eV": {"r²SCAN+rVV10": -0.2}}, {"quantity": "saddle's energy from the gas", "definition": "The energy of the saddle less that of the reactants apart. It's negative where the saddle lies below the gas's level.", "eV": {"r²SCAN+rVV10": 0.03, "CCSD(T) on a cluster": 0.17, "HSE06-D3(BJ)": 0.15, "rev-vdW-DF2": 0.2, "RPBE": 0.6, "ωB97M-V": 0.19}, "agreement": "The slab's 4 methods with dispersion agree on the sign, and span 0.17 eV.", "zero_point_term_to_add_eV": {"r²SCAN+rVV10": -0.08}}, {"quantity": "reverse barrier", "definition": "The energy of the saddle less that of the path's end.", "eV": {"r²SCAN+rVV10": 1.28, "CCSD(T) on a cluster": 1.45, "HSE06-D3(BJ)": 1.34, "rev-vdW-DF2": 1.13, "RPBE": 1.21, "ωB97M-V": 1.53}, "agreement": "The slab's 4 methods with dispersion span 0.40 eV, or 31% of r²SCAN+rVV10's value.", "zero_point_term_to_add_eV": {"r²SCAN+rVV10": -0.04}}, {"quantity": "adsorption energy", "definition": "The energy of the path's start less that of the reactants apart. It's negative where the gas binds. In that state Ge11–N159 formed already, though none of the step's bonds has parted. Only places near the reacting sites were searched.", "eV": {"r²SCAN+rVV10": -1.16, "CCSD(T) on a cluster": -1.14, "HSE06-D3(BJ)": -1.16, "rev-vdW-DF2": -1.02, "RPBE": -0.68, "ωB97M-V": -1.23}, "agreement": "The slab's 4 methods with dispersion agree on the sign, and span 0.21 eV, or 18% of r²SCAN+rVV10's value. RPBE, without dispersion, has the same sign as r²SCAN+rVV10.", "zero_point_term_to_add_eV": {"r²SCAN+rVV10": 0.12}}, {"quantity": "reaction energy", "definition": "The energy of the path's end less that of the reactants apart. It's negative where the step releases energy. The product is the minimum in which this path ends, and may not be the lowest.", "eV": {"r²SCAN+rVV10": -1.25, "CCSD(T) on a cluster": -1.28, "HSE06-D3(BJ)": -1.19, "rev-vdW-DF2": -0.93, "RPBE": -0.61, "ωB97M-V": -1.34}, "agreement": "The slab's 4 methods with dispersion agree on the sign, and span 0.41 eV, or 33% of r²SCAN+rVV10's value. RPBE, without dispersion, has the same sign as r²SCAN+rVV10.", "zero_point_term_to_add_eV": {"r²SCAN+rVV10": -0.04}}, {"quantity": "reaction energy to the lowest product found", "definition": "The same equation's energy, to the lowest product of a separate search over sites and conformers, which a learned potential proposed and DFT relaxed. No path to that product was calculated. This case's series take this value. Its route or site, before it relaxed: NH₂ goes to a surface Ge atom and H to the other. In it Ge11 is bonded to H160, Si23, Si27 and Ge12; Ge12 is bonded to N159, Si24, Si28 and Ge11; N159 is bonded to H162, H161 and Ge12; H160 is bonded to Ge11.", "eV": {"r²SCAN+rVV10": -1.31, "HSE06-D3(BJ)": -1.24, "rev-vdW-DF2": -0.99, "RPBE": -0.66, "ωB97M-V": -1.4}, "agreement": "The slab's 4 methods with dispersion agree on the sign, and span 0.41 eV, or 31% of r²SCAN+rVV10's value. RPBE, without dispersion, has the same sign as r²SCAN+rVV10."}], "rate_constants": {"about": "log₁₀ of rates in s⁻¹ over one saddle at one site, by harmonic transition-state theory. Each takes its method's energies, and r²SCAN+rVV10's quantum vibrations of the atoms that the zero-point terms cover, with those under 50 cm⁻¹ raised to that. The spread is that of the methods with dispersion. It isn't the whole error, since tunnelling, other paths, anharmonic motion and the other atoms' entropy are left out. None is given where a barrier is too low for the theory, or from a molecule that the method binds by under 3kT. They haven't been checked against measurements, and aren't rates of growth or etching.", "tables": [{"of": "From the gas over the saddle. It's for a free site and an ideal gas at 1 Torr, and holds while adsorbed molecules mostly desorb again. None is given where they would mostly fill the site.", "rates": [{"celsius": 400, "log10_per_second": {"r²SCAN+rVV10": 2.5, "CCSD(T) on a cluster": 1.4, "HSE06-D3(BJ)": 1.5, "rev-vdW-DF2": 1.2, "RPBE": -1.8, "ωB97M-V": 1.3}, "spread_in_decades": 1.3}, {"celsius": 600, "log10_per_second": {"r²SCAN+rVV10": 2.5, "CCSD(T) on a cluster": 1.7, "HSE06-D3(BJ)": 1.8, "rev-vdW-DF2": 1.5, "RPBE": -0.8, "ωB97M-V": 1.5}, "spread_in_decades": 1.0}, {"celsius": 800, "log10_per_second": {"r²SCAN+rVV10": 2.5, "CCSD(T) on a cluster": 1.9, "HSE06-D3(BJ)": 1.9, "rev-vdW-DF2": 1.7, "RPBE": -0.2, "ωB97M-V": 1.8}, "spread_in_decades": 0.8}, {"celsius": 1000, "log10_per_second": {"r²SCAN+rVV10": 2.6, "CCSD(T) on a cluster": 2.0, "HSE06-D3(BJ)": 2.1, "rev-vdW-DF2": 1.9, "RPBE": 0.3, "ωB97M-V": 2.0}, "spread_in_decades": 0.7}]}, {"of": "From the path's start over the saddle. The molecule can desorb instead, so this doesn't rank gases by how readily they react.", "rates": [{"celsius": 400, "log10_per_second": {"r²SCAN+rVV10": 4.4, "CCSD(T) on a cluster": 3.5, "HSE06-D3(BJ)": 3.5, "rev-vdW-DF2": 4.2, "RPBE": 3.7, "ωB97M-V": 2.7}, "spread_in_decades": 1.7}, {"celsius": 600, "log10_per_second": {"r²SCAN+rVV10": 6.2, "CCSD(T) on a cluster": 5.5, "HSE06-D3(BJ)": 5.4, "rev-vdW-DF2": 6.0, "RPBE": 5.7, "ωB97M-V": 4.9}, "spread_in_decades": 1.3}, {"celsius": 800, "log10_per_second": {"r²SCAN+rVV10": 7.3, "CCSD(T) on a cluster": 6.7, "HSE06-D3(BJ)": 6.7, "rev-vdW-DF2": 7.1, "RPBE": 6.9, "ωB97M-V": 6.2}, "spread_in_decades": 1.1}, {"celsius": 1000, "log10_per_second": {"r²SCAN+rVV10": 8.1, "CCSD(T) on a cluster": 7.6, "HSE06-D3(BJ)": 7.6, "rev-vdW-DF2": 7.9, "RPBE": 7.7, "ωB97M-V": 7.2}, "spread_in_decades": 0.9}]}, {"of": "Backwards from the path's end over the saddle.", "rates": [{"celsius": 400, "log10_per_second": {"r²SCAN+rVV10": 2.9, "CCSD(T) on a cluster": 1.6, "HSE06-D3(BJ)": 2.4, "rev-vdW-DF2": 4.0, "RPBE": 3.4, "ωB97M-V": 1.0}, "spread_in_decades": 3.0}, {"celsius": 600, "log10_per_second": {"r²SCAN+rVV10": 5.0, "CCSD(T) on a cluster": 4.0, "HSE06-D3(BJ)": 4.7, "rev-vdW-DF2": 5.9, "RPBE": 5.4, "ωB97M-V": 3.6}, "spread_in_decades": 2.3}, {"celsius": 800, "log10_per_second": {"r²SCAN+rVV10": 6.4, "CCSD(T) on a cluster": 5.6, "HSE06-D3(BJ)": 6.1, "rev-vdW-DF2": 7.1, "RPBE": 6.7, "ωB97M-V": 5.2}, "spread_in_decades": 1.9}, {"celsius": 1000, "log10_per_second": {"r²SCAN+rVV10": 7.3, "CCSD(T) on a cluster": 6.6, "HSE06-D3(BJ)": 7.0, "rev-vdW-DF2": 7.9, "RPBE": 7.6, "ωB97M-V": 6.3}, "spread_in_decades": 1.6}]}]}, "states": {"about": "All of these are r²SCAN+rVV10's, unless a key names another method. An atom's number is its place in the cell, and a bonded neighbour is any atom within about 1.3 times the sum of the covalent radii, which at a saddle can be a mere contact. Energies count from the surface before the step, with any arriving gas far away. An imaginary wavenumber is from DFT's curvature along a direction that the optimiser's model gave, so its size is a lower limit. Stiff vibrations are the harmonic ones above 1300 cm⁻¹, of the atoms around the reacting bonds alone. Bader's charges are left out where their basins were doubtful, and on a slab with covalent bonds between like atoms, where their signs can mislead. Löwdin's are on another scale, and are too positive by the electrons that their orbitals miss, as their mean shows. A slab's gap and edges are those of the whole thin slab at its k-points, surface states and underside included, so they aren't the material's own. Those points omit Γ, so they can overstate even the slab's gap, and serve only to compare states. Where a molecule has no bound empty level, its LUMO is a state of its box. The dipole is the whole cell's, and is positive where its positive end is on top.", "in_order": [{"state": "the surface before the step", "is": "a minimum", "bonded_neighbours_Å": {"Ge11": "Si23 2.38, Si27 2.38, Ge12 2.48", "Ge12": "Si24 2.47, Si28 2.47, Ge11 2.48"}, "loewdin_charges_e": {"Ge11": 0.19, "Ge12": -0.16, "mean of all atoms": 0.04}, "gap_eV": {"r²SCAN+rVV10": 1.22, "HSE06-D3(BJ)": 1.64}, "band_edges_from_the_vacuum_eV": {"r²SCAN+rVV10": {"highest_filled": -5.28, "lowest_empty": -4.06}, "HSE06-D3(BJ)": {"highest_filled": -5.48, "lowest_empty": -3.83}}, "dipole_e_Å": 0.16}, {"state": "the arriving gas", "is": "a molecule of NH₃", "lengths_Å": {"N159–H160": 1.01}, "stiff_vibrations_per_cm": [1670, 1671, 3473, 3592, 3595], "bonded_neighbours_Å": {"N159": "H160 1.01, H161 1.01, H162 1.01", "H160": "N159 1.01"}, "loewdin_charges_e": {"N159": -0.82, "H160": 0.33, "mean of all atoms": 0.04}, "homo_lumo_gap_eV": {"r²SCAN+rVV10": 6.23, "HSE06-D3(BJ)": 6.76}}, {"state": "the path's start", "is": "a minimum", "energy_eV": -1.16, "lengths_Å": {"N159–Ge11": 2.13, "H160–Ge12": 3.34, "N159–H160": 1.02}, "stiff_vibrations_per_cm": [1634, 1646, 3432, 3548, 3561], "bonded_neighbours_Å": {"Ge11": "N159 2.13, Si23 2.40, Si27 2.40, Ge12 2.53", "Ge12": "Si24 2.46, Si28 2.46, Ge11 2.53", "N159": "H161 1.02, H162 1.02, H160 1.02, Ge11 2.13", "H160": "N159 1.02"}, "loewdin_charges_e": {"Ge11": 0.22, "Ge12": -0.26, "N159": -0.63, "H160": 0.37, "mean of all atoms": 0.04}, "gap_eV": {"r²SCAN+rVV10": 1.78, "HSE06-D3(BJ)": 2.18}, "dipole_e_Å": 0.75}, {"state": "the saddle", "is": "a saddle", "energy_eV": 0.03, "lengths_Å": {"N159–Ge11": 1.96, "H160–Ge12": 1.76, "N159–H160": 1.52}, "angles_deg": {"H160–N159–Ge11": 83, "N159–H160–Ge12": 129}, "imaginary_wavenumber_per_cm": 1236, "stiff_vibrations_per_cm": [1535, 3455, 3562], "bonded_neighbours_Å": {"Ge11": "N159 1.96, Si23 2.38, Si27 2.38, Ge12 2.48", "Ge12": "H160 1.76, Si24 2.40, Si28 2.40, Ge11 2.48", "N159": "H162 1.02, H161 1.02, Ge11 1.96", "H160": "Ge12 1.76"}, "loewdin_charges_e": {"Ge11": 0.29, "Ge12": -0.17, "N159": -0.72, "H160": 0.15, "mean of all atoms": 0.04}, "gap_eV": {"r²SCAN+rVV10": 1.95, "HSE06-D3(BJ)": 2.41}, "dipole_e_Å": 0.47}, {"state": "the path's end", "is": "a minimum", "energy_eV": -1.25, "lengths_Å": {"N159–Ge11": 1.86, "H160–Ge12": 1.54, "N159–H160": 3.73}, "stiff_vibrations_per_cm": [1557, 2067, 3497, 3594], "bonded_neighbours_Å": {"Ge11": "N159 1.86, Si23 2.40, Si27 2.40, Ge12 2.51", "Ge12": "H160 1.54, Si28 2.39, Si24 2.39, Ge11 2.51", "N159": "H161 1.01, H162 1.01, Ge11 1.86", "H160": "Ge12 1.54"}, "loewdin_charges_e": {"Ge11": 0.39, "Ge12": 0.03, "N159": -0.81, "H160": -0.01, "mean of all atoms": 0.04}, "gap_eV": {"r²SCAN+rVV10": 1.95, "HSE06-D3(BJ)": 2.41}, "dipole_e_Å": 0.2}]}, "structures": {"about": "Positions in Å of the reacting groups and the atoms that hold them, with the vacuum along +z. The slab is periodic in its plane, so two bonded atoms may be printed a cell apart. The minima and saddles are r²SCAN+rVV10's.", "the path's start": "Ge11 8.61 7.69 14.83; Ge12 11.07 7.69 15.41; Si23 7.79 5.72 13.73; Si24 11.42 5.84 13.82; Si27 7.79 9.66 13.73; Si28 11.42 9.53 13.82; N159 7.68 7.69 16.75; H160 8.42 7.69 17.44; H161 7.10 6.86 16.88; H162 7.10 8.51 16.88", "the saddle": "Ge11 8.48 7.69 14.85; Ge12 10.94 7.69 15.14; Si23 7.77 5.70 13.76; Si24 11.44 5.76 13.80; Si27 7.77 9.67 13.76; Si28 11.44 9.61 13.80; N159 8.49 7.69 16.81; H160 10.00 7.69 16.63; H161 8.08 6.87 17.26; H162 8.10 8.52 17.25", "the path's end": "Ge11 8.34 7.69 15.04; Ge12 10.85 7.69 15.04; Si23 7.79 5.74 13.76; Si24 11.43 5.75 13.77; Si27 7.79 9.64 13.76; Si28 11.43 9.63 13.77; N159 7.68 7.69 16.77; H160 11.40 7.69 16.47; H161 7.11 6.87 16.97; H162 7.13 8.51 16.98"}, "run_times": ["relaxations with the learned potential PET-MAD and D3(BJ) (158 atoms): 49 s on 8 vCPUs (AMD EPYC).", "search for the step's paths with the learned potential PET-MAD and D3(BJ) (162 atoms): 4,044 s on 16 vCPUs (AMD EPYC).", "r²SCAN+rVV10 relaxation in our DFT code, with the learned potential PET-MAD choosing the steps, 6 runs (158 to 162 atoms): 52 to 75 s each on 16 vCPUs (AMD EPYC).", "r²SCAN+rVV10 single point in our DFT code, with a search for lower electronic states, 9 runs (158 to 162 atoms): 80 to 240 s each on 16 vCPUs (AMD EPYC, AMD EPYC 9755, Intel Xeon).", "r²SCAN+rVV10 relaxation of a molecule in our DFT code, with the learned potential PET-MAD choosing the steps (4 atoms): 12 s on 8 vCPUs (AMD EPYC).", "r²SCAN+rVV10 single point of a molecule in our DFT code, with a search for lower electronic states (4 atoms): 13 s on 8 vCPUs (AMD EPYC).", "r²SCAN+rVV10 search for saddles and their ends in our DFT code, with the learned potential PET-MAD choosing the steps (162 atoms): 544 s on 16 vCPUs (AMD EPYC).", "search for the lowest product with the learned potential PET-MAD and D3(BJ) (162 atoms): 461 s on 16 vCPUs (AMD EPYC).", "rev-vdW-DF2 single point in our DFT code, with a search for lower electronic states, 2 runs (158 to 162 atoms): 59 to 167 s each on 16 vCPUs (AMD EPYC, AMD EPYC 9755).", "RPBE single point in our DFT code, with a search for lower electronic states, 2 runs (158 to 162 atoms): 41 to 106 s each on 16 vCPUs (AMD EPYC, AMD EPYC 9755).", "HSE06-D3(BJ) single point in our DFT code, with a search for lower electronic states (162 atoms): 29 s on one H100.", "ωB97M-V single point in our DFT code, with a search for lower electronic states (162 atoms): 77 s on one H100.", "rev-vdW-DF2 single point of a molecule in our DFT code, with a search for lower electronic states (4 atoms): 10 s on 8 vCPUs (AMD EPYC).", "RPBE single point of a molecule in our DFT code, with a search for lower electronic states (4 atoms): 6 s on 8 vCPUs (AMD EPYC).", "HSE06-D3(BJ) single point of a molecule in our DFT code, with a search for lower electronic states (4 atoms): 11 s on 8 vCPUs (AMD EPYC).", "ωB97M-V single point of a molecule in our DFT code, with a search for lower electronic states (4 atoms): 32 s on 8 vCPUs (AMD EPYC).", "HSE06-D3(BJ) single point in our DFT code, with a search for lower electronic states (158 atoms): 26 s on one H200.", "ωB97M-V single point in our DFT code, with a search for lower electronic states (158 atoms): 66 s on one H200.", "rev-vdW-DF2 single points on 3 structures in our DFT code, with a search for lower electronic states (162 atoms): 368 s on 16 vCPUs (Intel Xeon).", "RPBE single points on 3 structures in our DFT code, with a search for lower electronic states (162 atoms): 232 s on 16 vCPUs (AMD EPYC).", "HSE06-D3(BJ) single points on 3 structures in our DFT code, with a search for lower electronic states (162 atoms): 59 s on one H200.", "ωB97M-V single points on 3 structures in our DFT code, with a search for lower electronic states (162 atoms): 206 s on one H200.", "r²SCAN+rVV10 force constants by finite differences in our DFT code, 4 runs (158 to 162 atoms): 310 to 1,667 s each on 16 vCPUs (AMD EPYC, Intel Xeon).", "r²SCAN+rVV10 force constants by finite differences in our DFT code (4 atoms): 40 s on 8 vCPUs (AMD EPYC).", "single points of a molecule or a capped cluster in HSE06-D3(BJ), ωB97M-V, r²SCAN+rVV10, in a triple-zeta basis, in our DFT code, 5 runs (4 to 25 atoms): 6 to 81 s each on 8 vCPUs (AMD EPYC, Intel Xeon).", "CCSD(T) of a molecule or a capped cluster in a triple-zeta basis, with MP2 in a quadruple-zeta one, in our DFT code, 4 runs (21 to 25 atoms): 72 to 194 s each on 32 vCPUs (AMD EPYC).", "CCSD(T) of a molecule or a capped cluster in a triple-zeta basis, with MP2 in a quadruple-zeta one, in our DFT code (4 atoms): 5 s on 8 vCPUs (AMD EPYC)."]}